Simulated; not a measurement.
{"formula": "Ho2Al3Ge4", "space_group": "Cmce", "property": "Bader charges", "method": {"name": "r²SCAN, with Bader's analysis of the density", "program": "our DFT code", "known_error": "In our tests on ten compounds of lanthanides with 4f in the core, our DFT code's charge on the lanthanide was 0.03 to 0.08 e higher than VASP's, and no other element's differed by more."}, "notes": ["Sites are numbered by element in the order of the structure's list, and are given only where an element's atoms differ by 0.05 e or more.", "A Bader charge is not an oxidation state: in a salt it's usually smaller, and in an alloy it also counts how the atoms share the space.", "Our own script averages the atoms' charges, and gives any maximum of the density on a bond between two like atoms of a non-metal or metalloid to those atoms.", "Electrons between the atoms, as in an electride, count as an atom's unless the density has a maximum there.", "The remaining notes are on the crystal's structure and ground state.", "Ho is calculated as trivalent, with its 4f electrons held in the core, so their moment and levels are left out. Its PAW file is pslibrary's, regenerated with an added f projector that was set by agreement with VASP."], "values": {"mean_charges_e": {"Ho": 1.55, "Al": 1.51, "Ge": -1.91}, "charges_of_unlike_sites_e": {"Al1": 1.68, "Al2": 1.42, "Ge1": -1.78, "Ge2": -2.03}, "mean_basin_volumes_Å3": {"Ho": 16.8, "Al": 9.2, "Ge": 27.4}}, "structure": {"cell": {"a": 6.004, "b": 14.591, "c": 7.801}, "sites": [["Ho", "8f", 0, 0.1144, 0.4191], ["Al", "4a", 0, 0, 0], ["Al", "8e", 0.25, 0.2845, 0.25], ["Ge", "8e", 0.25, 0.4559, 0.25], ["Ge", "8f", 0, 0.1865, 0.0547]], "relaxed_in": "r²SCAN", "starting_structure": "a calculated one from the Materials Project"}, "ground_state": {"method": "r²SCAN", "program": "our DFT code", "energy_above_hull_meV_per_atom": 59, "magnetic_order_without_4f_moments": "none"}, "run_times": {"this_property": ["Our DFT code, r²SCAN single point with Bader charges (18 atoms, 300 k-points): 33 s on 16 vCPUs (AMD EPYC)."]}}